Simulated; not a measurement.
{"formula": "Pb2O3", "space_group": "Cmcm", "property": "Seebeck coefficient against doping and temperature", "of": {"carriers": "electrons"}, "method": {"name": "Boltzmann equation at a constant relaxation time, on HSE06's bands with spin–orbit coupling, as our own script fitted them to its levels and r²SCAN's", "program": "The DFT code and BoltzTraP2 26.3.1", "known_error": "In our only tests with gaps over 1 eV in r²SCAN, on three oxides and TiCoSb, whose gaps reach 2.2 eV, it fell short of all 14 measured coefficients, typically by a third. Our checks add no k-points between the lines that a note describes, so a value can occasionally be off by several times what they show, above all where many bands cross near an edge, as in a supercell."}, "notes": ["Each mass is that of one parabolic band with as many electrons and the same conductivity or Seebeck coefficient.", "The values without an axis are for grains of all orientations side by side.", "While one sign of carrier conducts, the coefficient depends on how the relaxation time changes with energy, and not on its length. The second set of values has scattering in proportion to the density of states, which in doped crystals missed measurements by more, nearly always falling short, and sometimes had the wrong sign.", "The highest power factor is sought among the dopings of 10¹⁷ to 10²¹ per cm³ that give the coefficient the carriers' own sign, and leave the Fermi level within 0.5 eV of the gap.", "Doping only moves the Fermi level in the static crystal's bands, which is crude at 10²¹ per cm³. Phonon drag and polarons are left out, and whether the crystal can be so doped or so heated isn't calculated.", "The remaining notes are on the crystal's structure and ground state.", "The gap in r²SCAN+rVV10 is typically 20 to 30% too narrow, by our tests."], "caution": "Some of these results are doubtful; see the notes after them.", "structure": {"cell": {"a": 3.341, "b": 11.045, "c": 8.15}, "sites": [["Pb", "4a", 0, 0, 0], ["Pb", "4c", 0, 0.2707, 0.25], ["O", "4c", 0, 0.9247, 0.25], ["O", "8f", 0, 0.3729, 0.5358]], "relaxed_in": "r²SCAN+rVV10", "starting_structure": "a calculated one from the Alexandria database"}, "values": {"net_doping_per_cm3": [1e+18, 1e+19, 1e+20, 1e+21], "seebeck_coefficient_microvolt_per_K": {"300 K": [-394, -204, -65, null], "600 K": [-485, -290, -119, null], "900 K": [-541, -345, -164, null]}, "seebeck_coefficient_with_scattering_by_density_of_states_microvolt_per_K": {"300 K": [-347, -161, -36, null], "600 K": [-433, -239, -75, null], "900 K": [-483, -287, -108, null]}, "seebeck_coefficient_by_axis_microvolt_per_K": {"a": {"300 K": [-397, -207, -67, null], "600 K": [-490, -295, -125, null], "900 K": [-550, -353, -173, null]}, "b": {"300 K": [-392, -202, -62, null], "600 K": [-481, -286, -114, null], "900 K": [-533, -336, -153, null]}, "c": {"300 K": [-394, -205, -65, null], "600 K": [-486, -291, -121, null], "900 K": [-543, -347, -166, null]}}, "conductivity_over_relaxation_time_1e18_per_ohm_m_s": {"300 K": [0.059, 0.59, 5.3, null], "600 K": [0.056, 0.55, 5.1, null], "900 K": [0.052, 0.51, 4.8, null]}, "conductivity_over_relaxation_time_by_axis_1e18_per_ohm_m_s": {"a": {"300 K": [0.054, 0.54, 5.1, null], "600 K": [0.052, 0.52, 5.0, null], "900 K": [0.05, 0.5, 4.8, null]}, "b": {"300 K": [0.073, 0.72, 6.2, null], "600 K": [0.066, 0.66, 5.9, null], "900 K": [0.06, 0.59, 5.4, null]}, "c": {"300 K": [0.051, 0.51, 4.6, null], "600 K": [0.048, 0.48, 4.5, null], "900 K": [0.045, 0.45, 4.2, null]}}, "undoped_seebeck_coefficient_microvolt_per_K": {"900 K": -671}, "undoped_seebeck_coefficient_with_scattering_by_density_of_states_microvolt_per_K": {"900 K": -1027}, "undoped_seebeck_coefficient_by_axis_microvolt_per_K": {"a": {"900 K": -566}, "b": {"900 K": -882}, "c": {"900 K": -549}}, "undoped_conductivity_over_relaxation_time_1e18_per_ohm_m_s": {"900 K": 8.7e-05}, "undoped_conductivity_over_relaxation_time_by_axis_1e18_per_ohm_m_s": {"a": {"900 K": 8.9e-05}, "b": {"900 K": 9.1e-05}, "c": {"900 K": 8.1e-05}}, "undoped_carriers_of_each_sign_per_cm3": {"900 K": 1400000000000000.0}, "fermi_level_above_the_conduction_band_bottom_eV": {"300 K": [-0.05, 0.02, 0.16, null], "600 K": [-0.16, -0.04, 0.14, null], "900 K": [-0.3, -0.11, 0.11, null]}, "conductivity_mass_in_electron_masses": {"300 K": [0.47, 0.48, 0.53, null], "600 K": [0.51, 0.51, 0.55, null], "900 K": [0.54, 0.55, 0.59, null]}, "seebeck_mass_in_electron_masses": {"300 K": [0.46, 0.46, 0.47, null], "600 K": [0.47, 0.47, 0.48, null], "900 K": [0.48, 0.48, 0.5, null]}, "highest_power_factor_over_relaxation_time_1e10_W_per_m_K2_s": {"300 K": 2.8, "600 K": 7.4, "900 K": 13}, "doping_at_that_power_factor_per_cm3": {"300 K": 3e+19, "600 K": 7e+19, "900 K": 1e+20}, "seebeck_coefficient_at_that_power_factor_microvolt_per_K": {"300 K": -133, "600 K": -139, "900 K": -138}, "gap_of_these_bands_eV": 1.86}, "ground_state": {"method": "r²SCAN+rVV10", "program": "dft", "energy_above_hull_meV_per_atom": 16, "magnetic_order": "none"}, "notes_on_the_results": {"notes": ["The bands are r²SCAN's, corrected by a fit to HSE06's own levels at 56 k-points. Near the edges the fit misses a point that is left out of it by about 5 meV, on average.", "The bands have a gap of 1.86 eV, against a gap of 1.27 eV in r²SCAN with spin–orbit coupling.", "Within 0.3 eV of their bottom, the conduction bands have minima at the zone-boundary point k = (0, 1, 0) (one valley). Here k is in the reciprocal axes of the conventional cell. Valleys with a barrier of under 15 meV between them count as one. Where two bands cross, the interpolation can make the crossing look like a valley.", "The sums count the calculated bands' states within 1.2 eV of the band edges, with BoltzTraP2's limit on the Fermi function's argument (fd._FD_XMAX) set to 60. For the second set, our script finds the mean squared velocity at each energy in bins of 0.005 meV, on up to eight randomly shifted k-meshes.", "BoltzTraP2 interpolated the bands from 641 k-points that symmetry leaves distinct, and misses further points near the edges by about 1 meV. The crystal's lattice planes lie up to 8.2 Å apart, so each k-point near a band edge was put on a line of 12 across the zone, at right angles to those planes. As a check, the sums were repeated with lines of half as many, and with a Fourier series that is smoother from one line to the next, each time with other random shifts. That changes the given tables of Seebeck coefficients and conductivities by 5% or less, with a coefficient's size taken as at least 86 μV/K and at most 500.", "The undoped values hang on the gap, and the coefficient above all on the assumption that electrons and holes have the same relaxation time. At 900 K they hold only for a perfect crystal, since a real one's defects can outnumber so few carriers. At 300 and 600 K so few carriers cross the gap that they aren't given.", "A null Seebeck coefficient at one doping is where the Fermi level would lie over 0.5 eV beyond the gap, which wasn't calculated.", "The remaining notes are on the crystal's structure and ground state.", "The crystal lies 16 meV per atom above another structure of this formula, one from the Materials Project in space group P2_1/c."]}, "run_times": {"this_property": ["r²SCAN single point, 2 runs (10 atoms): 6 s (81 k-points) and 12 s (288 k-points) on 4 vCPUs (AMD EPYC).", "r²SCAN single point with band energies, 2 runs (10 atoms, 81 k-points): 7 s (bands at 15 k-points) and 13 s (bands at 102 k-points) on 4 vCPUs (AMD EPYC).", "r²SCAN+SOC single point with band energies, 6 runs (10 atoms, 81 k-points): from 9 s (bands at 66 k-points) to 27 s (bands at 94 k-points) on 16 vCPUs, summing to 87 s.", "r²SCAN+SOC single point with band energies (10 atoms, 81 k-points, bands at 4 k-points): 11 s on 4 vCPUs (Intel Xeon).", "Gaussian-process model of a hybrid's correction to the bands, 3 runs: 1 to 2 s each on 4 vCPUs (AMD EPYC), summing to 4 s.", "HSE06+SOC single point with band energies, 2 runs (10 atoms, 24 k-points, light settings): 34 s (bands at 20 k-points) and 45 s (bands at 25 k-points) on 16 vCPUs (AMD EPYC).", "r²SCAN+SOC single point with band energies, 3 runs (10 atoms, 81 k-points): from 14 s (bands at 133 k-points) to 25 s (bands at 134 k-points) on 16 vCPUs (Intel Xeon), summing to 56 s.", "BoltzTraP2, band interpolation and Boltzmann transport, 3 runs (10 atoms, 6 bands): from 12 s (387 irreducible k-points) to 14 s (641 irreducible k-points) on 4 vCPUs (AMD EPYC), summing to 39 s.", "BoltzTraP2, band interpolation and search for valleys (10 atoms, 6 bands, 247 irreducible k-points): 3 s on 4 vCPUs (AMD EPYC).", "Together these used 66 vCPU-minutes."]}}